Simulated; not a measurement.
{"formula": "Cs2PdAuBr6", "space_group": "I4/mmm", "property": "electric field gradients and quadrupole couplings", "method": {"name": "r²SCAN+rVV10", "program": "dft", "known_error": "These runs use's own PAW data, which differ from the ground state's."}, "notes": ["The gradients are for atoms at rest. Vzz is the tensor's principal value of largest size. A coupling is the size of eQVzz/h, for the isotope's tabulated quadrupole moment Q (Stone, IAEA, INDC(NDS)-0833, 2021). A site's number counts its element's sites in the structure's order.", "Spin–orbit coupling is left out, which can move the gradients at and beside Au. In our tests it moved some heavy elements' by next to nothing, and Bi's in Bi₂Se₃ by over half."], "caution": "Some of these results are doubtful; see the notes after them.", "values": {"sites": {"Cs": {"Vzz_1e21_V_per_m2": 0.66, "asymmetry": 0.0, "isotope": "133Cs", "quadrupole_coupling_size_MHz": 0.054, "highest_NQR_line_MHz": 0.012}, "Pd": {"Vzz_1e21_V_per_m2": null}, "Au": {"Vzz_1e21_V_per_m2": 3.35, "asymmetry": 0.0, "Vzz_axis": "along c", "isotope": "197Au", "quadrupole_coupling_size_MHz": 44.3, "highest_NQR_line_MHz": 22.2}, "Br1": {"Vzz_1e21_V_per_m2": 45.5, "asymmetry": 0.0, "isotope": "79Br", "quadrupole_coupling_size_MHz": 340, "highest_NQR_line_MHz": 170}, "Br2": {"Vzz_1e21_V_per_m2": 55.1, "asymmetry": 0.02, "isotope": "79Br", "quadrupole_coupling_size_MHz": 412, "highest_NQR_line_MHz": 206}}}, "structure": {"cell": {"a": 7.426, "c": 10.96}, "sites": [["Cs", "4d", 0, 0.5, 0.25], ["Pd", "2a", 0, 0, 0], ["Au", "2b", 0, 0, 0.5], ["Br", "4e", 0, 0, 0.2281], ["Br", "8h", 0.2518, 0.2518, 0]], "relaxed_in": "r²SCAN+rVV10", "starting_structure": "a calculated one, made by putting other elements into a structure from the Materials Project or the Crystallography Open Database and relaxing it with the learned potential PET-OMat"}, "ground_state": {"method": "r²SCAN+rVV10", "program": "dft", "energy_above_hull_meV_per_atom": 10, "magnetic_order": "none"}, "notes_on_the_results": {"notes": ["In 10²¹ V/m², Vzz comes out as +3.52 (asymmetry 0.00) at Pd. That isn't given as a value, since it's what is left of large parts that cancel, on which our codes have disagreed.", "At Au, a coarser mesh of k-points changes the gradient by 23%.", "By Löwdin's projections in the DFT code, Au's d orbitals hold 9.59 electrons, and dxy + dx²−y² − (dxz + dyz)/2 − dz² is −0.19, with z along the axis of Vzz. These counts move charge from anions to cations, so they compare only between sites with like neighbours, and to about 0.03 electron. A positive imbalance makes Vzz more positive, but uneven p orbitals, which aren't counted, often outweigh it.", "The gradient at Au is less sure than the known error says. Those of linear gold(I) were 11 to 38% too small, and those of square-planar gold(III) up to 1.9 mm/s off, most of all where the measured one is near zero.", "At Cs, Br1 and Br2, a coarser mesh of k-points may change the gradient by up to a quarter, or by 0.04 × 10²¹ V/m² where it is small.", "The remaining notes are on the crystal's structure and ground state.", "In our runs, under 1% of the halogen-rich crystals that began from a measured structure were metals without moments. So the real crystal may distort, split its valences or take moments, and have a gap, though HSE06 seldom opened one in such a metal's own structure."]}, "run_times": {"this_property": ["r²SCAN+rVV10 single point with electric field gradients (10 atoms, 11×11×11 k-mesh): 40 s on 4 vCPUs (Intel Xeon).", "r²SCAN+rVV10 single point with electric field gradients on a coarser k-mesh as a check (10 atoms, 576 k-points): 21 s on 4 vCPUs (Intel Xeon).", "r²SCAN+rVV10 single point (10 atoms, 7×7×7 k-mesh): 16 s on 4 vCPUs (AMD EPYC).", "Together these used 5.1 vCPU-minutes."]}}